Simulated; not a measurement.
{"formula": "RbMgCl3", "space_group": "P6_3/mmc", "property": "lattice thermal conductivity", "of": {"temperature_K": 300}, "method": {"name": "the phonons' Boltzmann equation by relaxation times, with three-phonon and isotope scattering, and wave-like tunnelling between branches, on forces from r²SCAN+rVV10", "program": "The DFT code and phono3py 4.13, with our own scripts for the force constants", "known_error": "In our tests near 300 K, some in PBEsol, crystals that were too anharmonic for this method or had imaginary modes came out at 0.3 to 4 times the measured value."}, "notes": ["An element's sites are numbered in the order in which the structure lists them.", "Wavevectors q are in the reciprocal axes of the conventional cell.", "The remaining notes are on the crystal's structure and ground state.", "The gap of a halide in r²SCAN+rVV10 is typically 25 to 35% too narrow, by our tests."], "caution": "Some of these results are doubtful; see the notes after them.", "structure": {"cell": {"a": 7.041, "c": 17.482}, "sites": [["Rb", "2b", 0, 0, 0.25], ["Rb", "4f", "1/3", "2/3", 0.0872], ["Mg", "2a", 0, 0, 0], ["Mg", "4f", "1/3", "2/3", 0.6608], ["Cl", "6h", 0.5063, 0.0126, 0.25], ["Cl", "12k", 0.166, 0.332, 0.5819]], "relaxed_in": "r²SCAN+rVV10", "starting_structure": "a measured one from the Crystallography Open Database"}, "values": {"conductivity_W_per_m_K": null}, "ground_state": {"method": "r²SCAN+rVV10", "program": "dft", "energy_above_hull_meV_per_atom": 0, "magnetic_order": "none"}, "notes_on_the_results": {"notes": ["The conductivity isn't settled, since the fitted force constants give imaginary phonons, among them one of 4i cm⁻¹ at q = (0, 0, 1/6) (in the Brillouin zone of P6_3/mmc), moving the atoms mostly perpendicular to c, with 61% of its kinetic energy on Cl (47% on Cl2 and 14% on Cl1) and 30% on Rb (21% on Rb2), which may be the fit's error or a real instability.", "With the imaginary modes simply left out, phono3py gives 0.75 W/(m K) at 300 K, as a mean over directions, with principal values from 0.68 to 0.91. That is by relaxation times and tunnelling, and without four-phonon scattering. It may be far off, and counts as no value. In our test in DFT, five real crystals with modes of up to 110i cm⁻¹ came out at 0.3 to 1.9 times their measured conductivities.", "In its harmonic spectrum, by frozen waves, a mode at Γ or on the zone's boundary is too soft, beside the calculation's noise, to be sure of its frequency or that it's real."]}, "run_times": {"this_property": ["Drawing of randomly displaced supercells: 2 s on 4 vCPUs (AMD EPYC).", "r²SCAN+rVV10 single point, 48 runs: from 8 s (120 atoms, 1 k-point) to 32 s (150 atoms, 2 k-points) on 16 vCPUs (AMD EPYC), summing to 14 min.", "r²SCAN DFPT permittivity and Born charges with their ground state (30 atoms, 32 k-points, further k-points of its own for the field's response): 25 s on 16 vCPUs (AMD EPYC).", "phono3py, harmonic phonons, after a fit of force constants to given forces (30 atoms, 147 q-points): 67 s on 16 vCPUs (Intel Xeon).", "phono3py, phonon Boltzmann transport by relaxation times with three-phonon scattering, after a fit of force constants to given forces (30 atoms, 147 q-points): 2.1 min on 16 vCPUs (AMD EPYC).", "Together these used 4.7 vCPU-hours."]}}